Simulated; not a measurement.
{"defect": "interstitial H", "place": "5.8 Å into the amorphous ZrO₂ from interface 2, amorphous ZrO₂ over amorphous Al₂O₃", "stack": "amorphous ZrO₂ on amorphous Al₂O₃", "series": ["interstitial H beside site 90 in a stack of amorphous HfO₂ on amorphous Al₂O₃, and in stacks made from the same glass, by the share of Zr among Hf and Zr"], "model": "The clean cell has 250 atoms and is 11.0 × 11.0 Å in the plane. It repeats 12 Å of amorphous ZrO₂ and 11 Å of amorphous Al₂O₃, with no vacuum. The periodic stack has 12 Å of amorphous ZrO₂ and 11 Å of amorphous Al₂O₃, with two abrupt interfaces and no hydrogen. Both glasses were melted and quenched together, with walls to keep their cations from mixing, on the learned potential NEP89, and then annealed on the learned potential PET-MAD, while a restraint kept the layers from polarising along the normal. This one was chosen from 8 that r²SCAN relaxed, by their energies, gaps, built-in fields and odd coordinations. It was made with Hf, of which Zr then replaced all. r²SCAN aged it by keeping whichever of 294 local disturbances lowered it, and relaxed its atoms and its period at a fixed area. The glass rearranged a little on that replacement, with atoms moving by up to 1.3 Å. It is one model of many possible local structures.", "method": "Plane-wave PAW DFT in our DFT code, with waves that fade out about a cutoff of 510 eV and end at 561, the one k-point (¼, ¼, ¼) and 0.01 eV of Gaussian smearing. The meta-GGA r²SCAN and the screened hybrid HSE06 each relaxed all the atoms, at a fixed lattice. The learned potential PET-MAD, which knows no charge, relaxed 70 starts near this site and proposed 24 forms. Rough neutral single points, and then the relaxed states' orbitals, suggested which charges could be stable with the Fermi level between about -0.2 and 5.3 eV on HSE06's scale below. No charge past ±4 was tried, nor past ±2 in a cell that differs from the clean one only by an O atom or an added H. r²SCAN relaxed the likeliest forms, and some that were built by rule, with the charge +1, 0 or −1. In each charge that it held, it also relaxed any new form among the lowest two that another learned potential found from those forms and 32 or more distortions. That search had two rounds, whose starts and forms are counted together, repeats included. The second had more and other distortions, and handed up to twice as many forms to r²SCAN. HSE06 relaxed the lowest of them and further starts, with the charge +1, 0 or −1. Each charge's lowest state was then solved again, in every functional, with a free spin and a search for lower electronic states. A charge counts only if it stays at the defect. Its periodic images are removed by this study's own solution of Komsa and Pasquarello's model, with a Gaussian charge and a fitted dipole between layers of calculated permittivity, lined up at the far atoms. As a check, HSE06 relaxed each state again in a cell of twice the area, without that search. A layer's band edges are calculated apart, in the same functional on a k-mesh, and lined up by the potential at its inner atoms. They are the bulk material's, and lack a thin layer's confinement, though a monolayer's are those of the lone sheet. A crystal's have r²SCAN's shift from spin–orbit coupling, which nothing else has, and a glass's lie in the tails of its bands. No energy has vibrations or temperature.", "known_errors": "Against 10 measured levels of dangling bonds at Si and SiC under SiO₂, HSE06 was 0.58 eV off on average (28% of the gap). That failed our check, as it did no better between like cases than predicting no change. On Si its +1/0 levels were on average 0.31 eV too low (28%), and its 0/−1 levels 0.13 eV too high (12%). On SiC those of a C adatom over a second-layer C, which may not be the measured centre, were 2.01 eV too high (62%). Against 46 measured levels of main-group defects in bulk crystals, placed in the middle of such stacks' channels, HSE06 gave a value for 43, and was 0.13 eV off on average (7% of the gap). That missed our marks, but beat predicting no change between like cases. Against 24 measured levels of transition metals placed likewise, HSE06 was 0.18 eV off on average (13% of the gap). That passed our check. Against 9 measured levels in insulators, which are less surely assigned, HSE06 gave a value for 7, and was 0.54 eV off on average (8% of the insulator's calculated gap), mostly too low. That missed our marks, but beat predicting no change between like cases. Against 36 measured valence offsets at insulators, HSE06 was 0.73 eV off on average (36% of their size), mostly too low. That missed our marks, but beat predicting no change between like cases. HSE06's isotropic hyperfine couplings were a median of 22% from 9 measured ones. That missed our marks, but beat predicting no change between like cases. A 4×4 k-mesh moved r²SCAN's formation energies of seven defects by up to 0.03 eV (about 1%) in a stack on Si that is 12 Å wide, and a Si vacancy's by 0.18 eV (about 5%) in one of 11 Å. The search for forms had one round unless the method says two, and it can miss a lower one, above all in a glass. After one round, a harder search put some charge over 0.1 eV lower in r²SCAN in 18 of 70 random defects, by 0.55 eV on average (19% of those formation energies) and up to 1.3. After two, a third round did so in 8 of 50 others, by 0.47 eV on average (23% of those formation energies) and up to 1.0. A state with fewer than two unpaired electrons had our DFT code's light search for lower electronic states, and its standard one lowered none of 180 such states. In 139 defects, VASP's r²SCAN levels on the same structures differed by 0.02 eV on average (0.8% of the first layer's HSE06 gap).", "notes": ["In HSE06's charge 0 the H is no atom or hydride, but still a proton on an anion, and each electron beyond charge +1 lies on the stack's own atoms beside it.", "A level within about 1 eV of an edge of amorphous ZrO₂ may be that of a carrier which the glass traps by itself, beside the defect.", "In charge +1 it lies 5.1 Å into the amorphous ZrO₂ from interface 1, amorphous ZrO₂ under amorphous Al₂O₃.", "In HSE06 the valence band of amorphous Al₂O₃ reaches into the gap of amorphous ZrO₂, to 0.37 eV, so a level or a Fermi level under that lies in that band.", "In the cell of twice the area, the stack rearranged far from the defect in charge −1, so that gives no check."], "conventions": "Edges, levels and orbitals count from each functional's own valence edge of amorphous ZrO₂, where that layer comes nearest to the defect. A formation energy has the Fermi level there, and exchanges atoms with H₂ molecules. Atoms keep their numbers in the clean stack. The near atoms' places count from the defect's centre, with z across the layers. Each is at its periodic image nearest that, so a bond may cross the cell's edge. An IAO charge is an atom's charge in our DFT code's intrinsic atomic orbitals. A distortion includes any shift of whole layers against each other, which so small a cell can exaggerate.", "band_edges_eV": {"HSE06": {"amorphous ZrO₂": {"valence": 0.0, "conduction": 5.06}, "amorphous Al₂O₃": {"valence": 0.37, "conduction": 5.81}}, "HISS": {"amorphous ZrO₂": {"valence": 0.0, "conduction": 5.85}, "amorphous Al₂O₃": {"valence": 0.29, "conduction": 6.8}}, "TASK": {"amorphous ZrO₂": {"valence": 0.0, "conduction": 4.67}, "amorphous Al₂O₃": {"valence": 0.47, "conduction": 6.59}}, "r²SCAN": {"amorphous ZrO₂": {"valence": 0.0, "conduction": 3.99}, "amorphous Al₂O₃": {"valence": 0.51, "conduction": 4.88}}}, "lowest held charges as the Fermi level rises through the gap of amorphous ZrO₂": {"HSE06": ["+1", "−1"], "HISS": ["+1", "−1"], "TASK": ["+1", "−1"], "r²SCAN": ["+1", "−1"]}, "charge_transition_levels": [{"charges": "+1/0", "eV": {"HSE06": 5.04, "TASK": 4.43, "r²SCAN": 4.15}, "against amorphous ZrO₂": {"in the gap": ["HSE06", "HISS", "TASK"], "over the conduction edge": ["r²SCAN"]}, "in_HSE06": {"both_charges_can_be_the_lowest": false, "mass_weighted_distortion_angstrom_root_u": 10.3, "note": "The two charges differ in their bonds, so the distortion and any relaxation energy include that rebonding, which may have a barrier.", "from the edges of amorphous ZrO₂, eV": {"over_valence": 5.04, "under_conduction": 0.02}, "from the edges of amorphous Al₂O₃, eV": {"over_valence": 4.67, "under_conduction": 0.77}, "at the fixed atoms of charge 0": {"vertical_level_eV": 3.6, "relaxation_energy_eV": 1.44}, "eV in a cell of twice the area": 5.02}}, {"charges": "+1/−1", "eV": {"HSE06": 4.01, "HISS": 4.64, "TASK": 3.25, "r²SCAN": 3.15}, "against amorphous ZrO₂": {"in the gap": ["HSE06", "HISS", "TASK", "r²SCAN"]}, "in_HSE06": {"both_charges_can_be_the_lowest": true, "note": "The two charges differ in their bonds, so the distortion and any relaxation energy include that rebonding, which may have a barrier.", "from the edges of amorphous ZrO₂, eV": {"over_valence": 4.01, "under_conduction": 1.06}, "from the edges of amorphous Al₂O₃, eV": {"over_valence": 3.64, "under_conduction": 1.8}}}, {"charges": "0/−1", "eV": {"HSE06": 2.97, "r²SCAN": 2.15}, "against amorphous ZrO₂": {"in the gap": ["HSE06", "HISS", "TASK", "r²SCAN"]}, "in_HSE06": {"both_charges_can_be_the_lowest": false, "note": "The two charges differ in their bonds, so the distortion and any relaxation energy include that rebonding, which may have a barrier.", "from the edges of amorphous ZrO₂, eV": {"over_valence": 2.97, "under_conduction": 2.09}, "from the edges of amorphous Al₂O₃, eV": {"over_valence": 2.6, "under_conduction": 2.84}, "at the fixed atoms of charge −1": {"vertical_level_eV": 0.39, "relaxation_energy_eV": 2.58}}}], "U = E(q+1) + E(q−1) − 2E(q), in eV, by q": {"0": {"r²SCAN": -2.0}}, "charge_states": [{"charge": "+1", "in_HSE06": {"net_spin_moment_mu_B": 0, "atoms": [{"atom": "H251", "bonds_angstrom": {"O90": 0.977}, "iao_charge": 0.38}, {"atom": "Zr7", "bonds_angstrom": {"O84": 2.036, "O249": 2.041, "O102": 2.052, "O207": 2.106, "O193": 2.194, "O109": 2.212}, "iao_charge": 1.56, "iao_charge_in_the_clean_stack": 1.57}, {"atom": "O114", "bonds_angstrom": {"Zr21": 2.151, "Zr1": 2.159, "Zr4": 2.304}, "bond_angles_degrees": [108.6, 114.1, 127.5], "iao_charge": -0.86, "iao_charge_in_the_clean_stack": -0.87}, {"atom": "Zr28", "bonds_angstrom": {"O222": 1.933, "O57": 2.031, "O58": 2.072, "O89": 2.108, "O79": 2.108, "O184": 2.587}, "iao_charge": 1.62, "iao_charge_in_the_clean_stack": 1.62}, {"atom": "O90", "bonds_angstrom": {"H251": 0.977, "Zr40": 2.206, "Zr6": 2.311}, "bond_angles_degrees": [90.8, 101.6, 155.5], "iao_charge": -0.82, "iao_charge_in_the_clean_stack": -0.81}, {"atom": "Zr36", "bonds_angstrom": {"O51": 2.035, "O47": 2.041, "O184": 2.083, "O175": 2.106, "O89": 2.127, "O75": 2.309}, "iao_charge": 1.61, "iao_charge_in_the_clean_stack": 1.62}, {"atom": "O237", "bonds_angstrom": {"Zr29": 2.097, "Zr14": 2.188, "Zr9": 2.289}, "bond_angles_degrees": [101.0, 104.0, 139.7], "iao_charge": -0.86, "iao_charge_in_the_clean_stack": -0.89}, {"atom": "O86", "bonds_angstrom": {"Zr25": 2.145, "Zr38": 2.177, "Zr3": 2.293, "Zr37": 2.407}, "bond_angles_degrees": [91.4, 92.4, 93.6, 94.6, 111.7, 154.0], "iao_charge": -0.82, "iao_charge_in_the_clean_stack": -0.86}], "new_bonds_angstrom": {"Zr9–O237": 2.29, "O90–H251": 0.98}, "broken_bonds_angstrom": {"Zr7–O114": 2.95, "Zr28–O90": 3.21, "Zr36–O237": 3.23, "O86–Al161": 2.75}, "largest_move_of_a_host_atom_angstrom": {"within 5 Å": 0.64, "beyond": 0.47}, "included_correction_for_periodic_images_eV": 0.01, "near_atoms_angstrom": {"O90": [0.27, -0.62, 0.88], "H251": [1.0, -0.05, 1.19], "O111": [-0.76, 1.67, -0.82], "Zr40": [-1.42, 0.16, 2.06], "O89": [-2.32, -0.91, 0.34], "O79": [-0.32, -0.72, -2.45], "Zr26": [0.53, 2.66, 0.3], "O56": [2.19, 1.47, 0.79], "Zr6": [1.78, -2.22, 0.17], "Zr28": [-1.61, -1.96, -1.34], "O104": [-0.52, 1.97, 2.11], "O57": [0.18, -2.87, -1.05], "Zr37": [-1.27, 1.05, -2.62], "O194": [3.33, -0.79, -0.1], "O92": [2.47, -0.13, -2.48], "O213": [2.29, -1.57, 2.18], "O184": [-3.0, 0.15, -1.88], "Zr5": [3.27, 1.13, -0.95], "O249": [1.91, 2.86, -1.32], "O47": [-3.19, 1.25, 1.58], "Zr36": [-3.99, 0.34, -0.06], "O58": [-2.56, -3.44, -0.24], "O222": [-2.62, -2.56, -2.88], "O175": [-4.22, -1.03], "Zr14": [4.32, -1.42, 1.77], "Zr9": [3.61, 2.72, 1.84], "Zr1": [0.89, -4.45, -2.19], "O51": [-4.9, -1.34, 0.64], "O237": [4.66, 0.71, 2.13], "O86": [-2.92, 0.83, -4.36], "O193": [1.96, 2.92, -4.08], "O75": [5.22, 0.15, -1.52], "O207": [4.23, 2.14, -2.75], "O114": [2.12, -5.14, -0.56], "Zr3": [-4.61, 1.33, -2.9], "Zr7": [3.14, 3.93, -2.54], "Zr4": [1.5, -5.44, 1.64], "Zr21": [4.11, -4.35, -0.81], "O102": [2.68, -5.19, -3.22], "Zr29": [5.18, 0.69, 4.16], "Zr38": [-3.13, 2.66, -5.51], "O84": [4.68, 4.8, -1.53], "Zr25": [-4.23, -0.29, -5.64], "O109": [4.21, 4.1, -4.47]}}, "change of HSE06's formation energy in a cell of twice the area, eV": 0.03, "higher_forms_without_the_electronic_search": {"HSE06": [{"eV_higher": 0.06, "net_spin_moment_mu_B": 0, "new_bonds_angstrom": {"Zr9–O237": 2.25, "O56–H251": 0.97}, "broken_bonds_angstrom": {"Zr36–O237": 3.25, "Zr38–O46": 2.87, "O86–Al161": 2.76}}], "r²SCAN": [{"eV_higher": 0.05, "net_spin_moment_mu_B": 0, "new_bonds_angstrom": {"Zr9–O237": 2.32, "O213–H251": 0.97}, "broken_bonds_angstrom": {"Zr36–O237": 3.1, "O86–Al161": 2.69}}, {"eV_higher": 0.09, "net_spin_moment_mu_B": 0, "new_bonds_angstrom": {"O213–H251": 0.97}, "broken_bonds_angstrom": {"O86–Al161": 2.59}}, {"eV_higher": 0.24, "net_spin_moment_mu_B": 0, "new_bonds_angstrom": {"O90–H251": 0.99}, "broken_bonds_angstrom": {"Zr7–O52": 3.01, "O86–Al161": 2.61}}]}}, {"charge": "0", "in_HSE06": {"net_spin_moment_mu_B": 1, "atoms": [{"atom": "H251", "bonds_angstrom": {"O90": 0.979}, "iao_charge": 0.35}, {"atom": "Zr6", "bonds_angstrom": {"O57": 2.078, "O77": 2.159, "O213": 2.17, "O194": 2.177, "O43": 2.181, "O234": 2.266, "O90": 2.326}, "iao_charge": 1.39, "iao_charge_in_the_clean_stack": 1.59}], "new_bonds_angstrom": {"O90–H251": 0.98}, "largest_move_of_a_host_atom_angstrom": {"within 5 Å": 0.25, "beyond": 0.35}, "hirshfeld_spins": {"Zr6": 0.34, "Zr4": 0.2, "Zr1": 0.13}, "hyperfine_couplings_MHz": [{"atom": "O114", "isotope": "O-17", "isotropic": -24.5, "principal_values": [-32.3, -21.1, -20.2]}, {"atom": "Zr6", "isotope": "Zr-91", "isotropic": -11.3, "principal_values": [-25.1, -15.0, 6.1]}, {"atom": "Zr1", "isotope": "Zr-91", "isotropic": 9.7, "principal_values": [1.2, 10.9, 16.9]}, {"atom": "Zr4", "isotope": "Zr-91", "isotropic": 2.4, "principal_values": [-7.6, 1.2, 13.6]}], "localised_orbitals": [{"eV": 3.91, "spin": "up", "filling": 1.0, "share_on_the_near_atoms": 0.39, "largest_shares": {"Zr6": 0.28, "Zr4": 0.16, "Zr1": 0.09, "O77": 0.07}}], "included_correction_for_periodic_images_eV": -0.01, "near_atoms_angstrom": {"H251": [0.0, 0.0, 0.0], "O90": [-0.04, -0.75, 0.63], "O111": [-0.68, 1.5, -0.69], "Zr40": [-1.49, 0.18, 2.04], "O79": [-0.36, -0.68, -2.46], "Zr26": [0.57, 2.68, 0.31], "O89": [-2.6, -0.87, 0.4], "Zr28": [-1.66, -1.84, -1.26], "Zr6": [1.65, -2.28, 0.16], "O56": [2.26, 1.52, 0.84], "O104": [-0.5, 1.97, 2.14], "O57": [0.13, -2.83, -1.14], "Zr37": [-1.29, 1.1, -2.6], "O92": [2.39, -0.14, -2.43], "O194": [3.3, -0.89, -0.15], "O213": [2.23, -1.59, 2.13], "Zr5": [3.22, 1.12, -0.94], "O77": [0.45, -3.48, 1.5], "O43": [2.7, -2.98, -1.62], "O234": [3.48, -3.42, 0.84]}}, "change of HSE06's formation energy in a cell of twice the area, eV": 0.0}, {"charge": "−1", "formation_energy_eV": {"HSE06": 4.37, "HISS": 4.97, "r²SCAN": 3.52}, "in_HSE06": {"net_spin_moment_mu_B": 0, "atoms": [{"atom": "H251", "bonds_angstrom": {"Zr5": 2.007, "Zr6": 2.011}, "bond_angles_degrees": [114.6], "iao_charge": -0.26}, {"atom": "Zr6", "bonds_angstrom": {"H251": 2.011, "O90": 2.075, "O194": 2.09, "O213": 2.097, "O57": 2.106, "O77": 2.283, "O43": 2.335}, "iao_charge_in_the_clean_stack": 1.59}, {"atom": "O234", "bonds_angstrom": {"Zr21": 2.014, "Zr14": 2.066, "Zr19": 2.684}, "bond_angles_degrees": [94.8, 101.4, 128.0], "iao_charge": -0.82, "iao_charge_in_the_clean_stack": -0.82}, {"atom": "Zr7", "bonds_angstrom": {"O249": 2.043, "O207": 2.116, "O102": 2.128, "O193": 2.274, "O52": 2.338, "O114": 2.349}, "iao_charge": 1.57, "iao_charge_in_the_clean_stack": 1.57}, {"atom": "O109", "bonds_angstrom": {"Zr30": 2.013, "Al170": 2.046, "Zr18": 2.109}, "bond_angles_degrees": [94.4, 96.7, 137.6], "iao_charge": -0.82, "iao_charge_in_the_clean_stack": -0.8}], "new_bonds_angstrom": {"Zr5–H251": 2.01, "Zr6–H251": 2.01, "Zr19–O234": 2.68, "O109–Al170": 2.05}, "broken_bonds_angstrom": {"Zr6–O234": 2.85, "Zr7–O109": 3.11}, "largest_move_of_a_host_atom_angstrom": {"within 5 Å": 0.31, "beyond": 0.54}, "localised_orbitals": [{"eV": 0.8, "spin": "both", "filling": 1.0, "share_on_the_near_atoms": 0.85, "largest_shares": {"H251": 0.4, "O92": 0.11, "O90": 0.09, "O56": 0.07}}], "included_correction_for_periodic_images_eV": 0.01, "near_atoms_angstrom": {"O90": [-0.22, -1.03, 0.85], "H251": [1.36, 0.06, -0.59], "O111": [-0.87, 1.57, -0.63], "Zr6": [1.54, -1.83, 0.09], "Zr40": [-1.46, 0.1, 1.94], "O79": [-0.33, -0.65, -2.46], "Zr26": [0.51, 2.54, 0.4], "Zr28": [-1.59, -1.82, -1.2], "O89": [-2.67, -0.87, 0.35], "O56": [2.32, 0.96], "O104": [-0.48, 1.9], "Zr37": [-1.29, 1.12, -2.54], "O57": [0.18, -2.83, -1.17], "Zr5": [3.1, 1.01, -0.9], "O213": [2.22, -1.54, 2.05], "O249": [1.73, 2.66, -1.3], "O194": [3.42, -0.95, -0.16], "O92": [2.52, -0.13, -2.58], "O77": [0.67, -3.57, 1.28], "O43": [2.72, -2.93, -1.6], "Zr14": [4.3, -1.64, 1.69], "O52": [4.1, 2.95, -0.24], "O234": [3.69, -3.48, 0.96], "Zr7": [3.12, 3.9, -2.13], "O193": [2.14, 3.08, -4.02], "O207": [4.27, 2.22, -2.71], "O114": [2.28, -5.45, -0.69], "Zr21": [4.13, -4.31, -0.81], "Zr18": [3.8, 2.12, -4.76], "O102": [2.79, -5.3, -3.22], "O84": [4.85, 4.93, -1.64], "Zr19": [5.25, -5.14, 2.39], "O109": [4.59, 4.08, -4.87], "Zr30": [3.88, -5.04, -5.0], "Al170": [5.17, 3.9, -6.82]}}, "higher_forms_without_the_electronic_search": {"r²SCAN": [{"eV_higher": 0.05, "net_spin_moment_mu_B": 0, "new_bonds_angstrom": {"Zr5–H251": 2.02, "Zr6–H251": 2.01, "Zr19–O234": 2.61}, "broken_bonds_angstrom": {"Zr6–O234": 2.97}}, {"eV_higher": 0.12, "net_spin_moment_mu_B": 0, "new_bonds_angstrom": {"Zr8–H251": 2.14, "Zr31–H251": 2.41, "Zr40–H251": 2.06}}, {"eV_higher": 0.27, "net_spin_moment_mu_B": 0, "new_bonds_angstrom": {"Zr9–H251": 2.03, "Zr29–H251": 2.0}}, {"eV_higher": 0.44, "net_spin_moment_mu_B": 0, "new_bonds_angstrom": {"Zr23–O104": 2.33, "Zr26–H251": 1.94, "Zr40–O111": 2.48, "Zr40–H251": 1.89, "O109–Al170": 2.05}, "broken_bonds_angstrom": {"Zr7–O109": 3.13, "Zr40–O50": 3.04}}, {"eV_higher": 1.74, "net_spin_moment_mu_B": 0, "new_bonds_angstrom": {"Zr4–O234": 2.54, "O90–H251": 0.98}}]}}], "agreement_of_the_functionals": {"formation_energies_of_one_sign": "3 of 3"}, "run_times": ["r²SCAN relaxation in our DFT code, 28 runs (250 to 251 atoms): 46 to 1,852 s each on 16 vCPUs (AMD EPYC, Intel Xeon).", "search of the defect's forms with the learned potential PET-MAD, 2 runs (251 atoms): 176 to 634 s each on 16 vCPUs (AMD EPYC, Intel Xeon).", "r²SCAN single point with a search for lower states in our DFT code, 4 runs (250 to 251 atoms): 138 to 677 s each on 16 vCPUs (AMD EPYC, Intel Xeon).", "r²SCAN rough single points on the proposed forms in our DFT code, 6 runs (251 atoms): 114 to 310 s each on 16 vCPUs (Intel Xeon).", "relaxations with a learned potential, and not DFT, 6 runs (251 atoms): 9 to 19 s each on one shared H100.", "HSE06 relaxation in our DFT code, 5 runs (250 to 251 atoms): 357 to 1,290 s each on 16 vCPUs (AMD EPYC, Intel Xeon).", "HSE06 single point with a search for lower states in our DFT code (250 atoms): 613 s on 32 vCPUs (AMD EPYC).", "HSE06 single point with a search for lower states in our DFT code, 5 runs (251 atoms): 38 to 43 s each on one H100.", "HISS single point with a search for lower states in our DFT code, 3 runs (251 atoms): 54 to 67 s each on one H100.", "HISS single point with a search for lower states in our DFT code (250 atoms): 638 s on 32 vCPUs (AMD EPYC).", "TASK single point with a search for lower states in our DFT code, 3 runs (251 atoms): 14 to 17 s each on one H100.", "TASK single point with a search for lower states in our DFT code (250 atoms): 159 s on 16 vCPUs (AMD EPYC).", "r²SCAN relaxation in our DFT code (250 atoms): 14 s on one H100.", "HSE06 relaxation in our DFT code, 4 runs (500 to 501 atoms): 23 to 87 s each on one H100."]}